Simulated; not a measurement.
{"formula": "GeO2", "space_group": "P4_2/mnm", "property": "barrier to an atom's migration", "of": {"atom": "O", "mechanism": "interstitial", "path": "the easiest"}, "method": {"name": "HSE06 in a supercell, on paths from nudged elastic bands in the learned potential PET-MAD", "program": "The DFT code, with UPET 0.3.1 and ASE 3.30 for the paths", "known_error": "In our tests on 21 barriers of charged defects in insulators, nearly all of them vacancies, HSE06 missed the measured one by 0.16 eV on average and was too low in 17, where r²SCAN missed by 0.13 eV; none of those defects was neutral."}, "notes": ["The barrier is the least energy, above the lowest form of one isolated interstitial, at which the hops that were found join into an endless path. The energy to make the interstitial, its binding to other defects, and zero-point motion are left out.", "The supercell has 72 atoms and repeats every 8.8 Å, with the crystal's lattice held. The supercell is neutral, but its interstitial may pass charge to the crystal's bands, and a real one may be charged. The lattice is r²SCAN's, and HSE06's own could give another barrier.", "The potential's own figures, the hops' lengths and the size corrections come from structures that the learned potential PET-MAD relaxed and DFT didn't. The potential was trained on r²SCAN.", "Each energy has its own size correction, for the strain between the defect and its periodic copies, which the potential finds in a cell of 288 atoms.", "HSE06 samples the supercell's whole zone with one special k-point.", "For such a defect a potential can be much farther from DFT than for a simple ion in a salt.", "The search follows a limited number of forms and hops, and can miss a lower path.", "Fixed settings of the search for hops, unless a run says otherwise: BFGS relaxes the defect's forms to 0.015 eV/Å or for 150 steps, whichever comes first. Each hop is first relaxed halfway along, in up to 5 of the roomiest ways past the atoms in between. Only hops that may bear on a barrier, and a few more, get a band, by one of those ways. Another way gets one only if its middle lies below that band's top, so a lower way can be missed. A band starts with 5 to 9 images between its ends, and has springs of 1 eV/Å² and the improved tangent. FIRE moves it to 0.3 eV/Å or for 25 steps, and then, with its top image climbing and looser limits for the others, to 0.04 eV/Å or for 80 steps. A band that passes a resting place is split there. A top image that hasn't settled is then moved on its own, by BFGS. A hop is given up if its ends relax to other places, if over 0.12 eV/Å is left on its top image, or if an atom jumps over 2.2 Å between images. In a larger cell BFGS relaxes each form and saddle to 0.01 eV/Å or for 110 steps, with a saddle kept from moving along its unstable mode, or along its band if none is found. It counts as lost there if its fastest atom's distance to one of its 4 nearest neighbours changes by over 0.3 Å. Any band still running 120 minutes into the search is stopped, and so is any relaxation at 180 minutes.", "Fixed settings of the denser bands in PET-MAD: up to 12 hops that still have no saddle, and may decide the easiest path or the barrier that was asked for, get such bands from two starts, and keep the lower. Those have 7 to 35 images between their ends, whatever number the run has set, and springs of 5 eV/Å². FIRE moves them whole for up to 250 steps, and only then do their top images climb, by BFGS. They are given up 220 minutes into the search, and in this potential the search's other two limits on time are 180 minutes longer than usual.", "Fixed settings of DFT's correction of a hop: it takes up to 10 quasi-Newton steps, which start from the potential's force constants and move no atom over 0.2 Å. They end once the next is predicted to change the energy by under 0.02 eV, or 0.06 after the last that is allowed, and that change is added. A saddle whose first forces reach 0.15 eV/Å (rms) is also tested by a step off it, if any step is left. HSE06 takes its own such steps after the semilocal functional's, from that one's geometry and force constants wherever it has settled the cell.", "The remaining notes are on the crystal's structure and ground state.", "The gap in r²SCAN is typically 20 to 30% too narrow, by our tests."], "structure": {"cell": {"a": 4.411, "c": 2.87}, "sites": [["Ge", "2a", 0, 0, 0], ["O", "4f", 0.306, 0.306, 0]], "relaxed_in": "r²SCAN", "starting_structure": "a calculated one from the Materials Project"}, "values": {"barrier_eV": 0.33, "hops_calculated_in_DFT": [{"between": "form A and form A", "atoms_move_by_Å": [2.57, 0.84], "saddle_above_the_lowest_form_eV": 0.33}], "neighbours_of_the_atom_that_moves_farthest": {"at_the_limiting_saddle": "2 Ge at 1.79 to 2.08 Å and 1 O at 1.41 Å", "nearest_other_atom_there": "O at 2.20 Å", "nearest_Ge_there_had_they_not_moved": "1.63 to 2.04 Å"}, "size_correction_in_the_barrier_eV": 0.01, "by_the_learned_potential_alone": {"barrier_eV": 0.29, "energies_along_the_limiting_hop_without_size_correction_eV": [0.0, 0.14, 0.27, 0.23, 0.21, 0.28, 0.23, 0.07, 0.0, 0.0, 0.26, 0.22, 0.0], "limiting_hop_bows_by_Å": 0.6}}, "ground_state": {"method": "r²SCAN", "program": "dft", "energy_above_hull_meV_per_atom": 0, "magnetic_order": "none"}, "notes_on_the_results": {"notes": ["As the potential relaxes it, without DFT, the interstitial can rest in several forms. Form A is at (0.21, 0.42, 0.18), with 1 Ge at 1.77 Å and 1 O at 1.45 Å. Form B, which is 0.22 eV higher, is at (0.10, 0.35, 0.00), with 1 Ge at 1.79 Å and 1 O at 1.41 Å.", "The path passes a resting place that DFT didn't calculate, and that the potential, on a structure that it alone relaxed, puts within 0.21 eV of the lowest form. If DFT had it lower than that form, the barrier would be higher by the difference. The path that was followed crosses the crystal along a, or along a like direction in a separate row. With other hops, which only the potential followed here and puts no higher than the limiting one, a path crosses the crystal in all three directions.", "In the potential, and before any correction for the cell's size, the limiting hop has a resting place on the way, 0.28 eV below the saddle.", "For comparison, r²SCAN by the DFT code puts the limiting saddle 0.32 eV above the same form of the interstitial, with the same correction for the cell's size, where HSE06 has 0.33. r²SCAN's forces were already small for the interstitial and the saddle, which it left as the potential had relaxed them.", "The interstitial and the saddle were both started with a spin, and ended with none.", "On the interstitial as the potential had relaxed it, HSE06 found forces of 0.22 eV/Å (rms), and took 1 step, which moved atoms by up to 0.05 Å. On the saddle as the potential had relaxed it, HSE06 found forces of 0.21 eV/Å (rms), and took 1 step, which moved atoms by up to 0.10 Å.", "Of 40 candidate hops, the potential has a finished band for 24. The search dropped 12 of the 40 beforehand, for lying over about 5 eV halfway or for sliding to another resting place. With no correction for the cell's size, it has the limiting hop's top at 0.28 eV. The lowest hops that this calculation left to the potential are one from form A to form A, in which 2 atoms move together, by 0.84 and 0.84 Å, with its top at 0.03 eV; one from form A to form B, in which 2 atoms move together, by 0.92 and 0.84 Å, at 0.27 eV; one from form B to form B, in which 2 atoms move together, by 0.92 and 0.92 Å, at 0.27 eV. Those with no finished band include one from form B to form B, in which 2 atoms move, by 2.51 and 0.92 Å, whose roughly relaxed middle lies at 0.45 eV.", "HSE06's barrier was sought only for the easiest path. In the semilocal functional, the easiest path takes 0.32 eV, and joining hops into one network in all three directions takes 0.32 eV, by a calculation that rests partly on structures which only the potential relaxed.", "In the supercell the potential has 0.28 eV for the saddle that limits its own easiest path, and on the same structures, with no atom moved, a second potential, PET-OMat, has 0.28 eV.", "The remaining notes are on the crystal's structure and ground state.", "The crystal's relaxation began in space group Pnnm with 6 atoms in the primitive cell, and ended within 0.03 Å of the higher symmetry of space group P4_2/mnm."]}, "run_times": {"this_property": ["HSE06 single point, 6 runs: from 7 s (6 atoms, 108 k-points) to 60 s (73 atoms, 1 k-point, spin-polarised) on 16 vCPUs (AMD EPYC), summing to 4.5 min.", "r²SCAN single point, 3 runs: from 4 s (6 atoms, 108 k-points) to 29 s (73 atoms, 1 k-point, spin-polarised) on 4 vCPUs (AMD EPYC), summing to 62 s.", "The learned potential PET-MAD, relaxations and nudged elastic bands for an interstitial's hops, then single points of the smaller cell in PET-OMat (73 atoms, at least 24 paths, minima and saddles relaxed again with 289 atoms): 2.9 h on 16 vCPUs (Intel Xeon).", "The learned potential PET-MAD, finite-difference Hessian to precondition DFT's steps, 2 runs (73 atoms): 71 to 72 s each on 4 vCPUs (AMD EPYC).", "Together these used 48 vCPU-hours."]}}